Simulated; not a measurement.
{"formula": "Pd4Pt4Al", "space_group": "I4/mmm", "property": "optical response and colour of a metal", "method": {"name": "r²SCAN", "program": "dft", "known_error": "In our tests on 21 metals, its reflectance near 633 nm missed the measured one by 4 percentage points in the median, but by 19 to 28 in copper, TiN and AuAl₂, and in an earlier test by 38 in VN."}, "notes": ["The spectrum is that of independent particles, without local fields or spin–orbit coupling. The free electrons' damping isn't calculated, but taken as 0.1 eV. The transitions between bands are smeared by 0.1 eV, and their lifetimes, which would smooth peaks and dips, are left out.", "A reflectance is a flat surface's at normal incidence, and the colour is that of its mirror reflection in daylight. They and ε are means over polarisations. The film is free-standing and has that mean ε, and the sunlight is AM1.5G. The sphere is far smaller than the wavelength, and a value for a range is a mean over photon energy.", "The lowest plasmon is taken as the first energy at which ε₁ rises through zero with an ε₂ under 2, or under 5 if that zero is sharp. The strongest peak of energy loss can lie far higher. Over 8 eV ε₁ often grazes zero, so the plasmon can be many eV wide, and another zero could have counted. Its energy hasn't been tested against measurement."], "caution": "The crystal's structure or ground state is in some doubt; see the notes after the results.", "structure": {"cell": {"a": 8.29, "c": 3.88}, "sites": [["Pd", "8h", 0.337, 0.337, 0], ["Pt", "8i", 0.3298, 0, 0], ["Al", "2a", 0, 0, 0]], "relaxed_in": "r²SCAN", "starting_structure": "a guess, made by putting other elements into another crystal's structure, and relaxing or resizing it with learned potentials"}, "values": {"unscreened_plasma_energy_of_free_electrons_eV": 5.97, "least_unscreened_plasma_energy_over_polarisations_eV": 5.68, "polarisation_of_plasmon_and_onset": "along c", "lowest_plasmon_eV": 22.59, "interband_onset_eV": null, "reflectance_percent": {"450 nm": 64, "550 nm": 69, "633 nm": 73, "650 nm": 74}, "permittivity_at_633_nm": {"ε1": -17, "ε2": 18}, "interband_ε2": {"0.5 eV": 131, "0.75 eV": 71, "1 eV": 50, "1.25 eV": 37, "1.5 eV": 27, "2 eV": 17, "3 eV": 11, "5 eV": 4.9}, "plasmonic_quality_−ε1/ε2_at_633_nm": 0.93, "colour_CIELAB": {"L*": 87, "a*": 1, "b*": 4, "C*": 4}, "sunlight_absorbed_by_an_opaque_piece_percent": 25, "daylight_through_a_10_nm_film_percent": 23, "width_of_hyperbolic_range_eV": 0.0, "absorption_of_a_small_sphere_in_water_um2_per_um3": {"400 to 700 nm": 15, "700 to 1350 nm": 2.6}, "mean_interband_ε2_from_800_to_2500_nm": 57}, "ground_state": {"method": "r²SCAN", "program": "dft", "energy_above_hull_meV_per_atom": 4, "magnetic_order": "none"}, "notes_on_the_results": {"notes": ["The free electrons' plasma energy is 5.97 eV (5.7 across c and 6.5 along c). The plasmon is given for light polarised along c, where the crystal conducts best. That polarisation's ε₁ first rises through zero at 5.99 eV, but with an ε₂ of 4.1 that is too damped to count as a plasmon. With such a loss a zero counts only if its width is under a fifth of its energy, and this one's width is 3.29 eV. The lowest zero that is sharp, or has little loss, is the plasmon at 22.59 eV.", "For light polarised along c, the ε₂ of the transitions between bands is already over 1 at 0.3 eV, the lowest energy that is looked at, so no onset is given. A clear window, in which it stays under 1 just above the plasmon, is looked for only where the plasmon lies under 5 eV.", "At 633 nm, depending on the polarisation, it reflects 70% across c and 78% along c, a contrast of 8 points.", "The absorption of a small sphere of it in water has no strong, clear peak between 0.5 and 5 eV, but rises to 98 μm² per μm³ by 5 eV. The sphere's plasmon needs ε₁ near −3.5 and a small ε₂.", "From 6.14 eV to 6.53 eV, ε₁ is negative for one polarisation and positive for another, and that is the widest of several such stretches. But to count as hyperbolic it has to be larger in size than ε₂ in both, and no such range is 0.05 eV wide. Within that stretch it comes nearest at 6.29 eV, where ε is −0.23 + 4.8i across c and 0.20 + 4.5i along c.", "The remaining notes are on the crystal's structure and ground state.", "Learned potentials relaxed some other structures of this formula and put them higher, and DFT didn't calculate them, so one may still be lower."]}, "run_times": {"this_property": ["r²SCAN single point with independent-particle optics (9 atoms, 648 k-points, 159 bands, k·p interpolation between the k-points): 2.1 min on 4 vCPUs (AMD EPYC)."]}}